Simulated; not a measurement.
{"formula": "Nd3Au3Bi4", "space_group": "I-43d", "property": "surface energy and band edges", "of": {"face": "(1 1 0)", "termination": "half a plane of Bi, with NdAu at 0.90 Å beneath it as cut"}, "method": {"name": "r²SCAN+rVV10 on a slab, with HSE06 for the band edges that are marked so", "program": "our DFT code", "known_error": "In our tests on ten faces, ionisation energies were on average 0.4 eV off in HSE06 and 0.8 in r²SCAN, and up to 1.1 and 1.7 too low (MgO), and seven faces' affinities 0.3 and 0.4 eV off on average, and up to 0.9 and 1.2; the surface energy is untested."}, "notes": ["The band edges given are the crystal's own.", "The surface stress is rough: in our test on one face of a metal, it went from 0.8 to 1.9 N/m with the mesh and the thickness.", "The cut leaves half of one plane on each side, and a face that ends in a whole plane can have very different values.", "The cut breaks 16.3 Nd–Bi (3.48 to 3.59 Å), 5.4 Au–Bi (2.88 Å) and 5.4 Nd–Au (3.13 Å) bonds per nm², for the two new faces together.", "The band edges leave out the 4f levels of Nd, which may really lie in the gap and set the ionisation energy or the affinity.", "The slab is bare and stoichiometric. A learned potential (PET-OMat) chose its cut and starting positions, from which r²SCAN+rVV10 relaxed it, with its middle held. A reconstruction may have been missed.", "The remaining notes are on the crystal's structure and ground state.", "Nd is calculated as trivalent, with its 4f electrons held in the core, so their moment and levels are left out. Its PAW file is pslibrary's, regenerated with an added f projector that was set by agreement with VASP.", "Without spin–orbit coupling, the gap in r²SCAN+rVV10 of a compound of Pb, Bi or Po can be far wider than the real one, as it is in PbTe and Bi₂Te₃."], "caution": "Some of these results are doubtful; see the notes after them.", "structure": {"cell": {"a": 10.212}, "sites": [["Nd", "12a", 0.375, 0, 0.25], ["Au", "12b", 0.875, 0, 0.25], ["Bi", "16c", 0.0887, 0.0887, 0.0887]], "relaxed_in": "r²SCAN+rVV10", "starting_structure": "a calculated one from the Materials Project", "slab": {"atoms": 60, "thickness_A": 21.7, "surface_cell": {"a": 8.84, "b": 8.84, "gamma": 109.5}}}, "values": {"surface_energy_J_per_m2": 1.09, "ionisation_energy_eV": 4.59, "electron_affinity_eV": 4.01, "ionisation_energy_hse06_eV": 4.64, "electron_affinity_hse06_eV": 3.88, "work_function_eV": 4.26, "gap_at_face_eV": 0.0, "tensile_surface_stress_averaged_over_directions_N_per_m": 1.3, "outer_atoms_move_out_from_slab_middle_A": {"Bi": 0.07}}, "ground_state": {"method": "r²SCAN+rVV10", "program": "our DFT code", "energy_above_hull_meV_per_atom": 0, "magnetic_order_without_4f_moments": "none"}, "notes_on_the_results": {"notes": ["The face has states of its own at the Fermi level. Moments or a larger reconstruction could open a gap and lower the energy.", "HSE06 was run on a mesh that is coarse for a slab with no gap, so its band edges are less sure.", "Spin–orbit coupling is left out, which can narrow the gap, and move a band edge by up to about 1 eV if that has Au or Bi character.", "Another cut of this face gives 1.08 J/m², as the mean of its two sides.", "The remaining notes are on the crystal's structure and ground state.", "A further run in VASP shows that spin–orbit coupling may open, close or invert a gap in the ground state."]}, "run_times": {"this_property": ["The learned potential PET-OMat, first guess at the structure, which DFT may not use (20 atoms): 7 s on 4 vCPUs (AMD EPYC).", "The learned potential PET-OMat, screening and relaxations of candidate slabs, 3 runs (at most 128 atoms): from 55 s (1 face) to 4.2 min (8 faces) on 16 vCPUs, summing to 6.1 min.", "Our DFT code, r²SCAN+rVV10 single point, 30 runs: from 16 s (40 atoms, 4 k-points, cell with vacuum) to 14 min (100 atoms, 28 k-points, cell with vacuum) on 16 vCPUs, summing to 2.1 h.", "Our DFT code, r²SCAN+rVV10 single point, 2 runs (20 atoms): 1.9 min (63 k-points) and 2.4 min (80 k-points) on 4 vCPUs (Intel Xeon).", "Our DFT code, r²SCAN+rVV10 relaxation in a fixed cell, 18 runs (cell with vacuum): from 62 s (40 atoms, 9 k-points, 7 steps) to 16 min (60 atoms, 25 k-points, 6 steps) on 16 vCPUs, summing to 88 min.", "Our DFT code, HSE06 single point with band energies (20 atoms, 3×3×3 k-mesh, bands at 3 k-points): 2.8 min on 16 vCPUs (AMD EPYC).", "Our DFT code, r²SCAN+rVV10 single point with band energies, 2 runs (20 atoms, bands at 1 k-point): 26 s (3×3×3 k-mesh) and 34 s (32 k-points) on 4 vCPUs (Intel Xeon).", "Our DFT code, r²SCAN+rVV10 single point with band energies (60 atoms, 49 k-points, bands at 20 k-points, cell with vacuum): 7.1 min on 16 vCPUs (Intel Xeon).", "Our DFT code, HSE06 single point, 5 runs (cell with vacuum): from 38 min (40 atoms, 9 k-points) to 87 min (60 atoms, 6 k-points) on 32 vCPUs (Intel Xeon), summing to 5.0 h.", "Our DFT code, HSE06 single point (40 atoms, 4 k-points, cell with vacuum): 1.7 h on 16 vCPUs (Intel Xeon).", "Together these used 251 vCPU-hours.", "These runs were for 6 cuts of its faces together."]}}